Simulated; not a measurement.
{"formula": "RuRh4Pt4", "space_group": "I4/mmm", "property": "plasma frequency and Fermi velocity", "method": {"name": "r²SCAN", "program": "The DFT code and BoltzTraP2 26.3.1", "known_error": "In our tests on 28 metals, its plasma frequencies missed the measured ones by 13% in the median and were mostly too high, most of all in the magnets Fe and FeSn, at 1.7 and 2.6 times the measured."}, "notes": ["BoltzTraP2 interpolated the bands from 7017 irreducible k-points. The sums over the Fermi surface are at 300 K, without spin–orbit coupling. The plasma frequency is Drude's, unscreened. All electrons are taken to have one mean free path λ, which isn't calculated. Correlations that make electrons heavier are left out.", "These are the figures of the magnetic order that is given, and can change much with that order.", "The remaining notes are on the crystal's structure and ground state.", "The magnetic orders were compared without spin–orbit coupling, which is strong on Ru, and can change which is lowest.", "r²SCAN can give a metal moments that are too large, or that the real one lacks, and can choose the wrong order."], "caution": "The crystal's structure or ground state is in some doubt; see the notes after the results.", "structure": {"cell": {"a": 8.211, "c": 3.85}, "sites": [["Ru", "2a", 0, 0, 0], ["Rh", "8h", 0.3385, 0.3385, 0], ["Pt", "8i", 0.3273, 0, 0]], "relaxed_in": "r²SCAN", "starting_structure": "a calculated one from the Alexandria database"}, "values": {"plasma_frequency_eV": 6.08, "rms_fermi_velocity_1e5_m_per_s": 3.8, "resistivity_times_mean_free_path_1e-16_ohm_m2": 5.58, "lowest_plasma_frequency_eV": 6.02, "highest_plasma_frequency_eV": 6.19, "resistivity_times_mean_free_path_along_best_axis_1e-16_ohm_m2": 5.19, "resistivity_times_mean_free_path_along_worst_axis_1e-16_ohm_m2": 5.79, "spin_polarisation_of_current_percent": 19}, "ground_state": {"method": "r²SCAN", "program": "dft", "energy_above_hull_meV_per_atom": 8, "magnetic_order": "ferromagnetic", "kind_of_order_is_decided_in_this_method": false}, "notes_on_the_results": {"notes": ["The plasma frequency is 6.02 eV in the ab plane and 6.19 along c, with a root mean square of 6.08.", "The resistivity times λ is 5.79 × 10⁻¹⁶ Ω m² in the ab plane and 5.19 along c, with a harmonic mean of 5.58.", "The mean plasma frequency is 4.69 eV for the majority spin and 3.87 eV for the minority spin, which add in squares. In these sums the two spins have 0.92 and 0.49 states per eV and atom, with root-mean-square velocities of 3.63 and 4.11 × 10⁵ m/s. With one relaxation time, the current's spin polarisation is 19%, in favour of the majority spin.", "The remaining notes are on the crystal's structure and ground state.", "The magnetic order is undecided, since the lowest states are too close to rank with confidence."]}, "run_times": {"this_property": ["r²SCAN single point with band energies, 31 runs (9 atoms, 1,536 k-points, spin-polarised): from 25 s (bands at 320 k-points) to 77 s (bands at 357 k-points) on 16 vCPUs (AMD EPYC), summing to 18 min.", "BoltzTraP2, band interpolation and Boltzmann transport, 5 runs (9 atoms, 25 bands): from 10 s (78 irreducible k-points) to 81 s (2,418 irreducible k-points) on 4 vCPUs (AMD EPYC), summing to 2.4 min.", "BoltzTraP2, band interpolation and Boltzmann transport (9 atoms, 25 bands, 7,017 irreducible k-points): 5.0 min on 32 vCPUs (AMD EPYC).", "Together these used 7.7 vCPU-hours."]}}